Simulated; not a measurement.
{"formula": "LaAu3Zn", "space_group": "Pnma", "property": "Mössbauer parameters", "of": {"nucleus": "197Au"}, "method": {"name": "r²SCAN", "program": "dft", "known_error": "Those of linear gold(I) were 11 to 38% too small, and those of square-planar gold(III) up to 1.9 mm/s off, most of all where the measured one is near zero."}, "notes": ["Spin–orbit coupling is left out, which can move the gradients at and beside Au. In our tests it moved some heavy elements' by next to nothing, and Bi's in Bi₂Se₃ by over half.", "The line was fitted to shifts from −1.47 to +2.45 mm/s, so one outside that range may be further off."], "values": {"sites": {"Au1": {"isomer_shift_mm_per_s": null, "quadrupole_splitting_mm_per_s": -1.5, "Vzz_1e21_V_per_m2": -13.7, "asymmetry": 0.45, "Vzz_axis": "towards a neighbouring Au"}, "Au2": {"isomer_shift_mm_per_s": null, "quadrupole_splitting_mm_per_s": 1.63, "Vzz_1e21_V_per_m2": 14.3, "asymmetry": 0.68, "Vzz_axis": "along b"}, "Au3": {"isomer_shift_mm_per_s": null, "quadrupole_splitting_mm_per_s": -1.78, "Vzz_1e21_V_per_m2": -16.7, "asymmetry": 0.09, "Vzz_axis": "towards a neighbouring Au"}}}, "structure": {"cell": {"a": 9.04, "b": 5.022, "c": 9.221}, "sites": [["La", "4c", 0.2366, 0.25, 0.0038], ["Au", "4c", 0.081, 0.25, 0.3817], ["Au", "4c", 0.3823, 0.25, 0.664], ["Au", "4c", 0.398, 0.25, 0.3491], ["Zn", "4c", 0.0938, 0.25, 0.6612]], "relaxed_in": "r²SCAN", "starting_structure": "a calculated one from the Alexandria database"}, "ground_state": {"method": "r²SCAN", "program": "dft", "energy_above_hull_meV_per_atom": 55, "magnetic_order": "none"}, "notes_on_the_results": {"notes": ["The parameters are for atoms at rest. Velocities are for the γ ray of 77.3 keV. The splitting has the sign of eQVzz, for the ground level's tabulated quadrupole moment Q of +547 mb (Stone, IAEA, INDC(NDS)-0833, 2021). A site's number counts its element's sites in the structure's order.", "At Au1 the isomer shift comes out as +4.05 mm/s.", "At Au2 the isomer shift comes out as +4.91 mm/s.", "At Au3 the isomer shift comes out as +4.25 mm/s.", "By Löwdin's projections in the DFT code, Au1's d orbitals hold 9.71 electrons, and dxy + dx²−y² − (dxz + dyz)/2 − dz² is +0.02, with z along the axis of Vzz; Au2's d orbitals hold 9.69 electrons, and dxy + dx²−y² − (dxz + dyz)/2 − dz² is 0.00, with z along the axis of Vzz; Au3's d orbitals hold 9.70 electrons, and dxy + dx²−y² − (dxz + dyz)/2 − dz² is +0.02, with z along the axis of Vzz. These counts move charge from anions to cations, so they compare only between sites with like neighbours, and to about 0.03 electron. A positive imbalance makes Vzz more positive, but uneven p orbitals, which aren't counted, often outweigh it.", "The isomer shift is against a source in Pt, from the density at the nucleus by a straight line that is fitted to the measured shifts of 12 sites. It misses those by nearly a fifth of their range, so the shift isn't given as a value."]}, "run_times": {"this_property": ["r²SCAN single point with electric field gradients (20 atoms, 450 k-points): 43 s on 16 vCPUs (Intel Xeon).", "r²SCAN single point with electric field gradients on a coarser k-mesh as a check (20 atoms, 224 k-points): 72 s on 4 vCPUs (Intel Xeon).", "r²SCAN single point (20 atoms, 224 k-points): 86 s on 16 vCPUs (Intel Xeon).", "Together these used 39 vCPU-minutes."]}}